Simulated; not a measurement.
{"formula": "Zr2Ni2InSb", "space_group": "I-42d", "property": "surface energy and band edges", "of": {"face": "(1 0 1)", "termination": "half a plane of Ni, with ZrSb at 0.70 Å beneath it as cut"}, "method": {"name": "r²SCAN on a slab, with HSE06 for the band edges that are marked so", "program": "dft", "known_error": "In our tests on ten faces, ionisation energies were on average 0.4 eV off in HSE06 and 0.8 in r²SCAN, and up to 1.1 and 1.7 too low (MgO), and seven faces' affinities 0.3 and 0.4 eV off on average, and up to 0.9 and 1.2; the surface energy is untested."}, "notes": ["The slab has no spin, so any moment that Ni would take up at the face is left out.", "The band edges are the crystal's own, and leave out the face's states in the gap.", "The cut leaves half of one plane on each side, and a face that ends in a whole plane can have very different values.", "The cut breaks 9.6 Zr–Ni (2.64 to 2.65 Å), 9.6 Zr–Sb (3.05 to 3.11 Å), 7.2 Ni–Sb (2.61 Å), 4.8 Zr–In (3.05 Å) and 2.4 Ni–In (2.68 Å) bonds per nm², for the two new faces together.", "The slab is bare and stoichiometric. A learned potential (PET-OMat) chose its cut and starting positions, from which r²SCAN relaxed it, with its middle held. A reconstruction may have been missed.", "The values leave out spin–orbit coupling.", "The remaining notes are on the crystal's structure and ground state.", "In an intermetallic compound, boride, carbide or silicide of a transition metal, the gap in r²SCAN can be too wide as well as too narrow."], "structure": {"cell": {"a": 6.107, "c": 12.239}, "sites": [["Zr", "8c", 0, 0, 0.2459], ["Ni", "8d", 0.2598, 0.25, 0.125], ["In", "4a", 0, 0, 0], ["Sb", "4b", 0, 0, 0.5]], "relaxed_in": "r²SCAN", "starting_structure": "a calculated one from the Open Quantum Materials Database", "slab": {"atoms": 72, "thickness_A": 16.4, "surface_cell": {"a": 6.11, "b": 13.68, "gamma": 90.0}}}, "values": {"surface_energy_J_per_m2": 1.95, "ionisation_energy_eV": 4.27, "electron_affinity_eV": 3.67, "ionisation_energy_hse06_eV": 4.28, "electron_affinity_hse06_eV": 3.71, "gap_at_face_eV": 0.29, "filled_surface_states_above_valence_top_eV": 0.32, "tensile_surface_stress_averaged_over_directions_N_per_m": 0.8, "outer_atoms_move_out_from_slab_middle_A": {"Ni": -0.2}}, "ground_state": {"method": "r²SCAN", "program": "dft", "energy_above_hull_meV_per_atom": 0, "magnetic_order": "none"}, "notes_on_the_results": {"notes": ["Another cut of this face gives 1.95 J/m², as the mean of its two sides."]}, "run_times": {"this_property": ["The learned potential PET-OMat, first guess at the structure, which DFT may not use (12 atoms): 9 s on 4 vCPUs (AMD EPYC).", "The learned potential PET-OMat, screening and relaxations of candidate slabs, 3 runs (at most 128 atoms): from 31 s (1 face) to 3.5 min (12 faces) on 16 vCPUs (AMD EPYC), summing to 4.8 min.", "r²SCAN single point, 21 runs: from 17 s (24 atoms, 20 k-points, cell with vacuum) to 4.2 min (60 atoms, 56 k-points, cell with vacuum) on 16 vCPUs, summing to 35 min.", "r²SCAN single point, 7 runs: from 49 s (24 atoms, 9 k-points, cell with vacuum) to 2.9 min (24 atoms, 105 k-points) on 4 vCPUs (Intel Xeon), summing to 9.9 min.", "r²SCAN relaxation in a fixed cell, 13 runs (cell with vacuum): from 17 s (24 atoms, 16 k-points, 5 steps) to 3.2 min (60 atoms, 25 k-points, 4 steps) on 16 vCPUs, summing to 20 min.", "r²SCAN single point with band energies, 3 runs (cell with vacuum): from 2.7 min (36 atoms, 20 k-points, bands at 20 k-points) to 12 min (60 atoms, 56 k-points, bands at 16 k-points) on 16 vCPUs (Intel Xeon), summing to 20 min.", "r²SCAN single point with band energies (12 atoms, 75 k-points, bands at 1 k-point): 19 s on 4 vCPUs (Intel Xeon).", "HSE06 single point with band energies (12 atoms, 75 k-points, bands at 2 k-points): 80 s on 16 vCPUs (Intel Xeon).", "HSE06 single point, 5 runs (cell with vacuum): from 2.3 min (24 atoms, 9 k-points) to 8.1 min (48 atoms, 6 k-points) on 16 vCPUs (Intel Xeon), summing to 25 min.", "Together these used 29 vCPU-hours.", "These runs were for 5 cuts of its faces together."]}}